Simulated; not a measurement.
{"formula": "SrSe3", "space_group": "Aea2", "property": "refractive index and optical absorption", "method": {"name": "r²SCAN+rVV10 by independent particles, moved to HSE06's gap, without excitons, local fields, phonons or spin–orbit coupling", "program": "dft", "known_error": "In our tests on 54 crystals with direct gaps over 1.2 eV, it missed the refractive index measured below the gap by 3% on average, while Abbe numbers were about a quarter too high, and absorption near the edge was often only half the measured."}, "notes": ["The onsets share the error of HSE06's gap. In our tests on 150 semiconductors to which it gave 1 to 4 eV, HSE06 missed the measured gap by 0.3 eV on average, and was up to about 1 eV too narrow in ionic ones.", "Coordinates of k are in the reciprocal axes of the conventional cell."], "caution": "Some of these results are doubtful; see the notes after them.", "structure": {"cell": {"a": 7.121, "b": 8.467, "c": 7.515}, "sites": [["Sr", "4a", 0, 0, 0], ["Se", "4a", 0, 0, 0.4626], ["Se", "8b", 0.1526, 0.1772, 0.6593]], "relaxed_in": "r²SCAN+rVV10", "starting_structure": "a guess, made by putting other elements into another crystal's structure, and relaxing or resizing it with learned potentials"}, "values": {"refractive_index_at_long_wavelengths": 2.6, "electronic_permittivity": 6.76, "refractive_index_at_589_nm": 2.94, "refractive_index_at_589_nm_by_polarisation": {"along a": 2.67, "along b": 3.09, "along c": 3.03}, "birefringence_at_long_wavelengths": 0.101, "birefringence_at_589_nm": 0.424, "abbe_number": null, "onset_of_direct_absorption_at_1_per_μm_eV": 1.22, "onset_above_band_gap_eV": 0.14, "onset_of_direct_absorption_at_10_per_μm_eV": 2.43, "direct_absorption_at_589_nm_per_μm": 4.6, "efficiency_of_an_ideal_solar_cell_0.5_μm_thick_by_direct_absorption_percent": 27.0}, "ground_state": {"method": "r²SCAN+rVV10", "program": "dft", "energy_above_hull_meV_per_atom": 53, "magnetic_order": "none"}, "notes_on_the_results": {"notes": ["Every transition is moved up by 0.57 eV, which makes the least direct gap 1.08 eV, as in HSE06. That is also its band gap.", "The transition across r²SCAN+rVV10's least direct gap, at the zone-boundary point k = (0, 1, 0), is weak: its Kane energy 2|p|²/m is 0.29 eV, as a mean over polarisations (0.88 along a, 0.00 along b and 0.00 along c). The first transition at that point whose mean Kane energy is 1 eV or more lies 2.36 eV higher.", "Some polarisation reaches 1 per μm at 1.10 eV, and at 1.60 eV all of them do, a spread of 0.50 eV. By axis, it is first reached at 1.10 eV along a, 1.53 eV along b and 1.60 eV along c.", "Up to 8 eV, the mean ε₂, smoothed by 0.1 eV, has peaks of 3.5 at 2.8 eV, 6.7 at 3.7 eV, 5.7 at 5.8 eV and 8.6 at 6.9 eV.", "Light of 589 nm lies above the direct gap, so the index there is the real part of a complex one, which we haven't tested and which can change fast with the wavelength. The mean index rises by 0.1324 from 656 to 486 nm, for an Abbe number of 14.6, which doesn't count, since the crystal absorbs at or near those wavelengths.", "Sunlight (AM1.5G) offers 44.5 mA/cm² above the band gap of 1.08 eV, of which a film 500 nm thick on a mirror, with no reflection at its front, absorbs 37.3. With only the radiative loss of a perfect absorber with that gap, a film's efficiency would be 27.0%. That is as uncertain as the absorption near the edge.", "The shift exceeds the gap that it corrects, so the strength of the absorption near the edge is uncertain. Local fields, which are strong in a molecule or a molecular ion, would lower the index most along its bonds, and can halve the birefringence.", "The remaining notes are on the crystal's structure and ground state.", "Another structure of this formula, one built by analogy with a form of BaSe₃, in space group P-42_1m, lies 21 meV per atom below the crystal.", "At its size, the gap in r²SCAN+rVV10 is typically 20 to 40% too narrow, by our tests, and can be under half the real one."]}, "run_times": {"this_property": ["HSE06 single point (8 atoms, 64 k-points): 14 s on 16 vCPUs (AMD EPYC).", "r²SCAN+rVV10 single point with independent-particle optics (8 atoms, 150 k-points, 75-point k-mesh for the optics, 109 bands, k·p interpolation between the k-points): 90 s on 4 vCPUs (Intel Xeon).", "r²SCAN+rVV10 single point with independent-particle optics (8 atoms, 150 k-points, 1 k-point for the optics, 23 empty bands): 66 s on 4 vCPUs (Intel Xeon).", "Together these used 14 vCPU-minutes."]}}